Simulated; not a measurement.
{"formula": "FeCo4Al", "space_group": "C2/m", "property": "electric field gradients and quadrupole couplings", "method": {"name": "r²SCAN", "program": "dft", "known_error": "In our tests on 74 crystals, none a known magnet or with a U, 83 quadrupole couplings lay typically 10% from the measured ones, but small ones can be far off, and in four salts with nearly degenerate d orbitals Fe's Mössbauer splittings were mostly 1.6 to 3 times too large."}, "notes": ["The gradients are for atoms at rest. Vzz is the tensor's principal value of largest size. A coupling is the size of eQVzz/h, for the isotope's tabulated quadrupole moment Q (Stone, IAEA, INDC(NDS)-0833, 2021). A site's number counts its element's sites in the structure's order.", "The gradients are those of the magnetic state, whose order, uneven filling of the orbitals or slight distortion can give a site a gradient or an asymmetry that the structure's symmetry forbids. Where it makes a site's atoms differ, the largest is given. An NQR line leaves out the hyperfine field of that order, which would split it.", "The remaining notes are on the crystal's structure and ground state.", "r²SCAN puts the magnetic metals Cr, Fe and Co too low in energy beside many of their compounds, so one that has been made can seem unstable, most of all where that element is among its competing phases.", "r²SCAN can give a metal moments that are too large, or that the real one lacks, and can choose the wrong order."], "caution": "Some of these results are doubtful; see the notes after them.", "values": {"sites": {"Fe": {"Vzz_1e21_V_per_m2": 1.33, "asymmetry": 0.54}, "Co1": {"Vzz_1e21_V_per_m2": 1.15, "asymmetry": 0.68, "isotope": "59Co", "quadrupole_coupling_size_MHz": 11.7, "highest_NQR_line_MHz": 2.38}, "Co2": {"Vzz_1e21_V_per_m2": 1.09, "asymmetry": 0.44, "isotope": "59Co", "quadrupole_coupling_size_MHz": 11.0, "highest_NQR_line_MHz": 2.32}, "Al": {"Vzz_1e21_V_per_m2": 0.6, "asymmetry": 0.26, "Vzz_axis": "along b", "isotope": "27Al", "quadrupole_coupling_size_MHz": 2.11, "highest_NQR_line_MHz": 0.625}}}, "structure": {"cell": {"a": 8.949, "b": 2.862, "c": 5.634, "beta": 108.23}, "sites": [["Fe", "2a", 0, 0, 0], ["Co", "4i", 0.3307, 0, 0.1587], ["Co", "4i", 0.3286, 0, 0.6692], ["Al", "2c", 0, 0, 0.5]], "relaxed_in": "r²SCAN", "starting_structure": "a calculated one from the Alexandria database"}, "ground_state": {"method": "r²SCAN", "program": "dft", "energy_above_hull_meV_per_atom": 58, "magnetic_order": "ferromagnetic"}, "notes_on_the_results": {"notes": ["By Löwdin's projections, Al's p orbital along the axis of Vzz holds 0.83 electrons, and the two across it 0.99 each on average. These counts move charge from anions to cations, so they compare only between sites with like neighbours, and to about 0.03 electron. In our tests an imbalance of under 0.2 electron followed the gradient poorly.", "At Fe, Co1 and Co2, a coarser mesh of k-points may change the gradient by up to a quarter, or by 0.04 × 10²¹ V/m² where it is small."]}, "run_times": {"this_property": ["r²SCAN single point with electric field gradients, 2 runs (6 atoms, spin-polarised): 79 s (2,940 k-points) and 2.0 min (6,075 k-points) on 16 vCPUs (AMD EPYC).", "r²SCAN single point (6 atoms, 1,600 k-points, spin-polarised): 49 s on 16 vCPUs (AMD EPYC).", "Together these used 66 vCPU-minutes."]}}